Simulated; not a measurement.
{"formula": "Zn4V2O9", "space_group": "P2_1", "property": "surface energy and band edges", "of": {"face": "(1 1 -2)", "terminations": ["Zn, with 2 Zn at 0.27 Å beneath it as cut", "Zn, with 2 O at 0.19 Å beneath it as cut"]}, "method": {"name": "r²SCAN on a slab", "program": "dft"}, "notes": ["The cut parts a slightly buckled plane of atoms, and a face that ends in the whole plane can have very different values.", "The cut breaks 12.6 Zn–O (1.90 to 2.22 Å) and 0.6 V–O (1.73 Å) bonds per nm², for the two new faces together.", "The slab's two sides differ, so its energy and stress are their means, and any pair of numbers is in the order of the terminations.", "The slab is bare and stoichiometric. A learned potential (PET-OMat) chose its cut.", "The remaining notes are on the crystal's structure and ground state.", "In our tests on thirteen oxides of pentavalent V, the gap in r²SCAN was from 13% narrower than the measured one to 30% wider, and more often wider."], "caution": "Some of these results are doubtful; see the notes after them.", "values": {"mean_surface_energy_J_per_m2": null, "ionisation_energy_eV": null, "electron_affinity_eV": null}, "structure": {"cell": {"a": 9.668, "b": 8.135, "c": 10.326, "beta": 117.27}, "sites": [["Zn", "2a", 0.0635, 0, 0.2366], ["Zn", "2a", 0.0664, 0.3882, 0.2273], ["Zn", "2a", 0.1936, 0.7517, 0.0823], ["Zn", "2a", 0.2518, 0.0068, 0.7402], ["Zn", "2a", 0.2607, 0.3816, 0.7376], ["Zn", "2a", 0.285, 0.7031, 0.3885], ["Zn", "2a", 0.3976, 0.4536, 0.2069], ["Zn", "2a", 0.4403, 0.0301, 0.2824], ["V", "2a", 0.0425, 0.7037, 0.5565], ["V", "2a", 0.144, 0.1748, 0.0035], ["V", "2a", 0.3598, 0.1894, 0.5202], ["V", "2a", 0.4678, 0.6776, 0.9696], ["O", "2a", 0.0115, 0.1824, 0.0794], ["O", "2a", 0.0581, 0.878, 0.6616], ["O", "2a", 0.0796, 0.5307, 0.6683], ["O", "2a", 0.0716, 0.3144, 0.8707], ["O", "2a", 0.131, 0.1964, 0.6013], ["O", "2a", 0.1377, 0.9768, 0.9455], ["O", "2a", 0.1848, 0.718, 0.5096], ["O", "2a", 0.1863, 0.1892, 0.3658], ["O", "2a", 0.2214, 0.5411, 0.2342], ["O", "2a", 0.2591, 0.8911, 0.2555], ["O", "2a", 0.3205, 0.2277, 0.1486], ["O", "2a", 0.3456, 0.195, 0.8852], ["O", "2a", 0.3461, 0.6294, 0.0454], ["O", "2a", 0.3825, 0.3713, 0.6076], ["O", "2a", 0.3972, 0.0253, 0.6404], ["O", "2a", 0.4154, 0.8555, 0.878], ["O", "2a", 0.4482, 0.5263, 0.8454], ["O", "2a", 0.4987, 0.1765, 0.4597]], "relaxed_in": "r²SCAN", "starting_structure": "a measured one from the Crystallography Open Database", "slab": {"atoms": 300, "thickness_A": 21.7, "surface_cell": {"a": 12.64, "b": 13.22, "gamma": 96.3}}}, "ground_state": {"method": "r²SCAN", "program": "dft", "energy_above_hull_meV_per_atom": 8, "magnetic_order": "none"}, "notes_on_the_results": {"notes": ["As cut, the slab has an electric field inside, from a polar cut or from charge that passes between its sides, and it wasn't relaxed. Another termination of this face needn't have one. Such a field tilts a slab's levels, and makes its energy depend on its thickness. So its figures are unreliable, and none is given as a value."], "on_the_method": {"known_error": "None applies, since it gives no value."}}, "run_times": {"this_property": ["The learned potential PET-OMat, first guess at the structure, which DFT may not use (60 atoms): 23 s on 4 vCPUs (AMD EPYC).", "The learned potential PET-OMat, screening and relaxations of candidate slabs, 7 runs: from 10 s (at most 128 atoms) to 15 min (at most 128 atoms, 9 faces) on 16 vCPUs, summing to 44 min.", "r²SCAN single point, 22 runs: from 21 s (60 atoms, 18 k-points) to 29 min (180 atoms, 42 k-points, cell with vacuum) on 16 vCPUs (AMD EPYC), summing to 2.9 h.", "r²SCAN single point, 2 runs (300 atoms, 25 k-points, cell with vacuum): 41 to 73 min each on 32 vCPUs (Intel Xeon).", "r²SCAN relaxation in a fixed cell, 2 runs (4 k-points, cell with vacuum): 2.2 min (120 atoms, 9 steps) and 2.9 min (180 atoms, 6 steps) on 16 vCPUs (AMD EPYC).", "r²SCAN single point with band energies, 3 runs: from 24 s (60 atoms, 18 k-points, bands at 1 k-point) to 6.4 min (180 atoms, 9 k-points, bands at 14 k-points, cell with vacuum) on 16 vCPUs (AMD EPYC), summing to 7.3 min.", "HSE06 single point with band energies (60 atoms, 20 k-points, bands at 2 k-points): 2.2 min on 32 vCPUs (Intel Xeon).", "HSE06 single point (120 atoms, 4 k-points, cell with vacuum): 2.7 h on 32 vCPUs (Intel Xeon).", "Together these used 208 vCPU-hours.", "These runs were for 7 cuts of its faces together."]}}